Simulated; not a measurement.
{"film": "amorphous In–Ga–Sn oxide (In:Ga:Sn = 1:1:1)", "defect": "an oxygen vacancy", "series": "Oxygen vacancies in amorphous In–Ga–Sn oxide (In:Ga:Sn = 1:1:1), from site to site", "method": "Plane-wave PAW DFT in our DFT code, at the one k-point (¼, ¼, ¼) and at the film's own fixed lattice. r²SCAN found the structures, with the middle of a smooth cutoff at 330 eV in the searches and then at 540 eV. HSE06, DD-PBE0 and HISS are single points at those structures, at 510 eV. DD-PBE0 has 1/ε∞ = 0.269 of exact exchange, by the film's calculated ε∞, and HISS is a double range-separated hybrid. An even number of electrons was relaxed without spin, and then tested for a lower magnetic state in r²SCAN, but in the hybrids only at saddles with a narrow gap. \"HSE06, relaxed\" is no single point, but has each structure converged again in HSE06. At each charge DFT relaxed starting structures about the site, and for a full shell that stayed there a learned potential proposed more. The lowest form at the site was taken, which needn't be the lowest in the cell. Where hops were searched, it then settled, step by step, into any lower minimum that it reaches with its electrons kept, either over less than 0.2 eV or, if that minimum is no hop away, by a way no higher than its lowest hop. Values are for the settled form unless they say otherwise. A vacancy lies at that O site of the perfect film which is left over when all O are matched to those by the least movement, so it can move while trapped electrons stay on some of the same metals. An ionised one often settles at another site, and its main level then includes that move. Annealing, which wasn't done, would let an ionised one find lower sites and the glass close up further about it, and so raise its levels. Where no other start held two electrons, some moved metals or an O by 1 to 3 Å to make room for them, and how fast such a form arises is unknown. A formation energy has the Fermi level at the conduction edge, counts O from ½O₂ and H from ½H₂ at rest, and has Kumagai and Oba's correction for a charge's images. A level (q/q′) is the Fermi level at which those charges tie. Levels are counted from the same method's conduction edge in the perfect cell, with its atoms at rest, so a negative one is in the gap and a positive one in the band. That edge is at Γ, from a 2×2×2 mesh. Electrons that spread over more than a quarter of the atoms are the band's, and give no value. Atoms' shares and charges, lengths and harmonic wavenumbers are r²SCAN's. A free energy adds the ideal gas and three modes for each atom that comes or goes, and no other change in the film's vibrations or edges. To see whether the glass itself had relaxed, each full shell's form was undone, with any missing O put back in the best of up to 25 holes. A form one hop away wasn't, and may include such a gain. It's the end of one of the lowest few hops, and others may end lower. A metal counts as bonded to O and to H within 2.65 and 2.45 Å for In, 2.35 and 2.2 Å for Ga and 2.6 and 2.35 Å for Sn. A bond to O is broken or made if it passes that by 0.15 Å on both sides. Coordinates are in Å from the O, the vacant site, the H or the middle of two H.", "film's_making": "The film is modelled by 6 cubic and periodic cells of 152 atoms, with no surface and no hydrogen of their own. They're fully oxidised (In at +3, Ga at +3, Sn at +4), so no cation dopes them, and they have no carriers. A learned potential cooled each from a melt, at 30 K/ps from 1,900 to 700 K, at no pressure. Its cations began mixed at random, and cells so small can't show whether they would separate. r²SCAN relaxed the cells to zero pressure, though a cube keeps a shear stress, mostly of 1 to 2 GPa, and aged them: it put a vacancy (neutral, and +2) or a proton at each O, or a hydride beside each metal atom, relaxed, undid that and relaxed again, and kept forms that were over 0.04 eV lower with no O–O or metal–metal bond. A wider search can still find lower ones. A sputtered or ALD film isn't made so, and its structure may differ.", "known_errors": "A random sample of defects was repeated, across some tens of amorphous oxides of In or Sn with various other cations. At the same structures, 34 r²SCAN levels differed in VASP by 0.03 eV, and 70 formation energies by 0.05 (root mean squares; 2 and 4% of the gap). From each method's conduction edge, 136 levels lay on average 0.53 eV higher in r²SCAN than in the RPA with G₀W₀'s edge, and 0.38 higher in HSE06 (20 and 14% of G₀W₀'s gap). DD-PBE0's and HISS's differed from the RPA's by 2 and 4% of it (root mean squares), though their gaps are 19 and 23% wider. None of those was a one-electron level, or that of a hydroxyl's own search. The following tests are of the same methods in amorphous In–Ga–Zn oxides, and not in this film. At 34 sites r²SCAN's search was repeated with twice the effort and another seed. Of their 60 forms, 49 kept their energy within 0.05 eV. Seven came out lower, by up to 0.4 eV (about 30% of r²SCAN's gap), and four higher, by up to 0.75. Forms in five compositions were relaxed again in cells eight times as large, in r²SCAN at the lower cutoff and with no new search. Some bare vacancies then gave their electrons to the band, and fell by 0.4 to 1.5 eV (30% of r²SCAN's gap or more), so the small cell can hold forms that a film wouldn't. They were all three neutral ones whose filled level lay within 0.3 eV of the conduction edge, three of 13 from there to 0.7, and seven of nine at +1 within 0.6, but none of 13 deeper forms. With electrons kept at the defect, 39 levels moved by 0.05 eV (root mean square; 4% of that gap), and 81 formation energies by 0.06, but 20 others, in which more than five atoms move over 0.5 Å, by 0.18 (15%). Where the ionised vacancy barely stays at its site, how far it settles depends on the search. ", "lab_check": "Nothing that this method gives for defects in this film has been checked against measurements. Against six measured amorphous oxides with Sn or Mg, HSE06's gaps were on average 31% too narrow, and HISS's and DD-PBE0's 12 and 15% off (root mean squares). What follows is of the same method in oxides of In, Ga and Zn alone. We found no measured thermodynamic level or formation energy of this defect in an amorphous film, so those and their trends with composition are unchecked. In crystalline ZnO, each method makes the vacancy deep, with no stable +1 charge, as is observed. Its filled level's depth there was 32% (1.0 eV) less than its absorption peak's energy in HSE06, which misses our bar of 0.8 eV, and 9 to 11% less in DD-PBE0 and HISS. With no bar set, 53 neutral vacancies' filled levels in amorphous InGaZnO₄ were compared with the mean optical depths of states in two sorts of transistor, which were put down to vacancies only by comparison with DFT. On average HSE06's were 17 and 31% too shallow, DD-PBE0's 36 and 13% too deep, and HISS's within 15%. HSE06's gap of amorphous InGaZnO₄ is 21% under measured ones, and DD-PBE0's and HISS's are 8 to 9% over.", "cell": {"atoms": "In19 Ga19 Sn19 O95", "side_Å": 12.44, "film's_density_g/cm³": 6.24}, "site": "cell 5, site 81 (In2GaSn), an O that was chosen at random, apart from its cell's others", "that_O_in_the_perfect_film": {"its_metals_(and_how_many_O_each_has)": "Sn at 2.01 Å (6 O), Ga at 2.14 Å (5 O), In at 2.20 Å (5 O), In at 2.20 Å (6 O)", "Bader_charge_e": -1.31, "electron's_potential_energy_over_the_mean_at_O_eV": -0.31, "atoms_within_3.5_Å_xyz": "O 0.00 0.00 0.00; Sn -1.44 -0.95 1.03; Ga 0.61 1.43 1.47; In -0.71 0.02 -2.08; In 2.02 -0.79 -0.37; O -0.68 0.49 2.40; O 2.09 1.50 0.11; O 1.25 -0.55 -2.40; O -2.27 -1.07 -1.28; O 1.10 -2.69 -0.47; O -0.52 2.09 -2.00; O -0.10 -2.07 2.09; O -0.05 2.96 0.66; Sn 1.13 2.78 -1.13; O -3.24 -0.07 0.98; O 2.85 -0.99 1.63; O -1.66 -2.99 0.38"}, "cell's_gap_eV": {"r²SCAN": 1.36, "HSE06": 2.4, "DD-PBE0": 3.29, "HISS": 3.39, "HSE06, relaxed": 2.48}, "calculated_static_permittivity_in_the_correction": 13.7, "charges": [{"charge": "+2", "starting_structures": "28, of which 2 went to another place or bonding", "film's_change": {"furthest_move": "O by 0.78 Å", "move_over_0.5_Å": "2 O and 1 In", "bonds_broken": "2 In–O and 1 Sn–O"}, "atoms_within_3.5_Å_xyz": "O 1.47 1.07 -0.04; Sn -1.61 -0.97 1.01; O -0.68 0.52 2.10; O -1.99 -0.67 -0.99; In 2.14 -0.92 -0.35; In -0.62 0.06 -2.28; Ga 0.70 1.61 1.61; O -0.07 -1.95 1.87; O 1.27 -0.63 -2.34; O -0.62 2.06 -1.92; O 1.07 -2.69 -0.49; O 0.03 3.08 0.70; Sn 1.05 2.76 -1.14; O -1.70 -3.01 0.29; O 2.91 -1.05 1.63", "formation_energy_eV": {"r²SCAN": 2.84, "HSE06": 2.88, "DD-PBE0": 3.66, "HISS": 3.84, "HSE06, relaxed": 3.0}, "of_which_the_images'_correction_in_r²SCAN_eV": 0.37}, {"charge": "+1", "starting_structures": "5, of which 5 gave electrons to the conduction band", "no_form": "r²SCAN found none here, and the hybrids weren't tried."}, {"charge": "0", "starting_structures": "35, of which 5 gave electrons to the conduction band", "trapped_electrons": {"of_the_highest_filled_level": "Sn with 3 O has 38% (and gains 1.06 e)"}, "has_settled_at_another_O_site": {"its_metals_(and_how_many_O_each_has)": "Sn at 2.04 Å (6 O), Sn at 2.05 Å (6 O), Sn at 2.09 Å (6 O)", "Bader_charge_e": -1.28, "electron's_potential_energy_over_the_mean_at_O_eV": -0.27}, "from_the_chosen_site_Å": 2.94, "film's_change": {"furthest_move": "O by 2.78 Å", "move_over_0.5_Å": "4 O and 1 In", "bonds_broken": "2 In–O and 5 Sn–O", "bonds_made": "3 In–O, 1 Ga–O and 2 Sn–O"}, "atoms_within_3.5_Å_xyz": "O 1.44 -1.36 0.26; O 0.56 2.07 0.49; Sn 1.83 0.59 1.09; Sn -1.63 1.04 -1.20; Sn 0.22 -2.01 -1.17; O -1.34 -1.02 -1.99; O 0.37 0.54 2.57; O 0.04 1.83 -2.08; O 1.44 -0.81 -2.41; O -0.94 -3.12 0.10; In -0.92 2.17 2.29; O 3.10 1.04 -0.45; In 2.06 1.20 -2.43", "trapped_electrons'_Kohn–Sham_level_eV": {"r²SCAN": -0.82, "HSE06": -1.41, "DD-PBE0": -2.21, "HISS": -1.97, "HSE06, relaxed": -1.5}, "formation_energy_eV": {"r²SCAN": 2.56, "HSE06": 2.25, "DD-PBE0": 2.28, "HISS": 2.52, "HSE06, relaxed": 2.29}, "formation_energy_at_the_chosen_site,_before_it_settles_eV": {"r²SCAN": 2.92, "HSE06": 2.6, "DD-PBE0": 2.64, "HISS": 2.91, "HSE06, relaxed": 2.6}}], "level_(+2/0)_from_the_conduction_edge_eV": {"r²SCAN": -0.14, "HSE06": -0.31, "DD-PBE0": -0.69, "HISS": -0.66, "HSE06, relaxed": -0.36}, "stable_charge_at_the_conduction_edge,_before_any_hop": {"r²SCAN": "0", "HSE06": "0", "DD-PBE0": "0", "HISS": "0", "HSE06, relaxed": "0"}, "those_methods_agree_on_it": true, "levels_with_every_charge_at_the_chosen_site_eV": {"(+2/0)": {"r²SCAN": 0.04, "HSE06": -0.14, "DD-PBE0": -0.51, "HISS": -0.47, "HSE06, relaxed": -0.2}}, "note_on_the_runs": "A run of rough relaxations has up to four, with the time of all and the steps of the longest.", "run_times": ["rough r²SCAN relaxations of a search, in our DFT code, 33 runs (151 to 152 atoms): 85 to 1,597 s each on 4 vCPUs (AMD EPYC, AMD EPYC 9755, Intel Xeon).", "relaxations with a learned potential, and not DFT, 2 runs (151 atoms): 6 to 8 s each on one shared H100.", "r²SCAN relaxation and single point, in our DFT code, 4 runs (151 to 152 atoms): 191 to 481 s each on 8 vCPUs (AMD EPYC 9755, Intel Xeon).", "single points in HSE06, DD-PBE0, HISS, with the search for lower states, in our DFT code, 4 runs (151 to 152 atoms): 36 to 39 s each on one H100.", "HSE06 relaxation and single point, in our DFT code, 4 runs (151 to 152 atoms): 20 to 28 s each on one H100.", "the molecule O₂ in each method, in our DFT code (2 atoms): 188 s on 8 vCPUs (Intel Xeon).", "r²SCAN force constants by finite differences, in our DFT code (152 atoms): 202 s on 8 vCPUs (AMD EPYC 9755).", "single points in r²SCAN, HSE06, DD-PBE0, HISS, with the search for lower states, in our DFT code (152 atoms): 100 s on one H100.", "single points in HSE06, with the search for lower states, in our DFT code (152 atoms): 43 s on one H100."]}